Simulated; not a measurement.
{"formula": "Li2BaPtCl8", "space_group": "P-1", "property": "Bader charges", "method": {"name": "r²SCAN+rVV10, with Bader's analysis of the density", "program": "our DFT code", "known_error": "In our tests on over 100 crystals, our DFT code's and VASP's mean charges of an element differed by 0.01 e in the median, and by about 0.3 e at most, in perchlorates, where our DFT code's match a calculation with all the electrons."}, "notes": ["Sites are numbered by element in the order of the structure's list, and are given only where an element's atoms differ by 0.05 e or more.", "A Bader charge is not an oxidation state: in a salt it's usually smaller, and in an alloy it also counts how the atoms share the space.", "Our own script averages the atoms' charges, and gives any maximum of the density on a bond between two like atoms of a non-metal or metalloid to those atoms.", "The values leave out spin–orbit coupling.", "The remaining notes are on the crystal's structure and ground state.", "In our tests on compounds of Rh, Ir, Pd, Pt or Au with oxygen or a halogen, the gap in r²SCAN+rVV10 was typically 30 to 50% narrower than HSE06's, which may itself be too wide."], "structure": {"cell": {"a": 5.963, "b": 6.527, "c": 7.775, "alpha": 72.35, "beta": 84.08, "gamma": 87.48}, "sites": [["Li", "2i", 0.4839, 0.5178, 0.7932], ["Ba", "1a", 0, 0, 0], ["Pt", "1g", 0, 0.5, 0.5], ["Cl", "2i", 0.0565, 0.5167, 0.7879], ["Cl", "2i", 0.1848, 0.8266, 0.3751], ["Cl", "2i", 0.3295, 0.2963, 0.5016], ["Cl", "2i", 0.484, 0.777, 0.9453]], "relaxed_in": "r²SCAN+rVV10", "starting_structure": "a calculated one from the Alexandria database"}, "values": {"mean_charges_e": {"Li": 0.91, "Ba": 1.67, "Pt": 1.06, "Cl": -0.57}, "charges_of_unlike_sites_e": {"Cl1": -0.5, "Cl2": -0.44, "Cl3": -0.47, "Cl4": -0.85}, "mean_basin_volumes_Å3": {"Li": 3.8, "Ba": 28.4, "Pt": 14.2, "Cl": 29.5}}, "ground_state": {"method": "r²SCAN+rVV10", "program": "our DFT code", "energy_above_hull_meV_per_atom": 75, "magnetic_order": "none"}, "run_times": {"this_property": ["Our DFT code, r²SCAN+rVV10 single point with Bader charges (12 atoms, 144 k-points): 7 s on 16 vCPUs (AMD EPYC)."]}}